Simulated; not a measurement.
{"formula": "InGaSb2", "space_group": "I-42d", "property": "a calculation that gave no result", "of": {"calculation": "band gap's change with temperature"}, "method": {"name": "the non-adiabatic theory of Allen, Heine and Cardona, with r²SCAN's electrons and harmonic phonons from displaced atoms in a supercell", "program": "dft"}, "notes": ["The remaining notes are on the crystal's structure and ground state.", "The ground state's two gaps alone don't show whether spin–orbit coupling has inverted the bands.", "With spin–orbit coupling a gap in r²SCAN+rVV10 is usually too narrow, unless the bands are inverted, so it needn't be nearer the real one than the gap without."], "caution": "The crystal's structure or ground state is in some doubt; see the notes after the results.", "structure": {"cell": {"a": 6.322, "c": 12.56}, "sites": [["In", "4a", 0, 0, 0], ["Ga", "4b", 0, 0, 0.5], ["Sb", "8d", 0.2729, 0.25, 0.125]], "relaxed_in": "r²SCAN+rVV10", "starting_structure": "a calculated one from the Alexandria database"}, "ground_state": {"method": "r²SCAN+rVV10", "program": "dft", "energy_above_hull_meV_per_atom": 5, "magnetic_order": "none"}, "notes_on_the_results": {"notes": ["The long polar waves need the crystal's Born charges, which couldn't be had. In r²SCAN the least direct gap is under our limit of 0.3 eV, below which the response to a field may not be converged.", "The remaining notes are on the crystal's structure and ground state.", "In r²SCAN+rVV10, a gap as narrow as this crystal's is often half the real one, or less."]}, "run_times": {"this_calculation": ["r²SCAN single point (8 atoms, 147 k-points): 9 s on 4 vCPUs (AMD EPYC).", "r²SCAN DFPT permittivity and Born charges with their ground state (8 atoms, 147 k-points, 9×9×9 k-mesh for the density and further k-points of its own for the field's response): 55 s on 16 vCPUs (AMD EPYC).", "The learned potential PET-OMAD, relaxation, and quasi-harmonic phonons in supercells (8-atom unit cell): 1.9 min on 4 vCPUs (AMD EPYC).", "r²SCAN+rVV10 single point, 7 runs (8 atoms, 147 k-points): 9 to 15 s each on 4 vCPUs (AMD EPYC), summing to 89 s.", "r²SCAN+rVV10 single point with band energies, 6 runs (8 atoms, 5×5×5 k-mesh, bands at 61 k-points): 17 to 27 s each on 4 vCPUs (AMD EPYC), summing to 2.3 min.", "r²SCAN+rVV10 single point with band energies (8 atoms, 5×5×5 k-mesh, bands at 61 k-points): 9 s on 16 vCPUs (AMD EPYC).", "The learned potential PET-MAD, relaxation, and quasi-harmonic phonons in supercells (8-atom unit cell): 3.0 min on 4 vCPUs (AMD EPYC).", "Together these used 53 vCPU-minutes."]}}